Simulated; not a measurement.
{"formula": "LaYO2Se", "space_group": "P2_1/m", "property": "lattice thermal conductivity", "of": {"temperature_K": 300}, "method": {"name": "the phonons' Boltzmann equation with three-phonon, four-phonon and isotope scattering, and wave-like tunnelling between branches, on forces from r²SCAN", "program": "The DFT code, phono3py 4.13 and FourPhonon 1.3, with our own scripts for the force constants", "known_error": "In our test of r²SCAN near 300 K on 44 crystals that are bonded in three dimensions, it lay typically 13% above single crystals' measured values and 50% above polycrystals', and one in ten was off by a factor of 2."}, "notes": ["La and Y are ordered here on sites with like surroundings, over which a real sample may mix them at random. The conductivity is the ordered model's. Scattering by disorder is left out, so the disordered alloy's may be several times lower, above all where it mixes unlike masses.", "The conductivity is a mean over directions, for the perfect lattice as it is at 0 K, whether or not that survives to this temperature.", "The force constants were fitted to the forces in 142 randomly displaced supercells, with Born charges found by perturbation theory with r²SCAN.", "The strongest bonds set the cubic forces' share, which says little of a loosely held atom.", "The carriers' medians are weighted by the heat that each mode carries, and that of the free path needn't be the product of the other two. These medians follow whichever modes still carry the heat, so more scattering can raise them.", "The carriers' speed along a direction is only its part that way, and the figures that name no direction are of the mean.", "Branches are counted from the lowest at each wavevector.", "The phonons' mesh has 945 wavevectors, and a listed mode's share of the heat is that of all its equivalent wavevectors together. The modes nearest Γ also stand for the longer waves that the mesh misses, so their shares, and those of the lowest frequencies, depend on the mesh.", "Tunnelling between branches is in the conductivity, and is left out of the shares of the heat and of the medians.", "Wavevectors q are in the reciprocal axes of the conventional cell.", "The remaining notes are on the crystal's structure and ground state.", "The gap in r²SCAN is typically 20 to 30% too narrow, by our tests."], "values": {"conductivity_W_per_m_K": 5.7, "conductivity_by_axis_W_per_m_K": {"a": 3.6, "b": 8.5, "c": 5.2}, "isotopically_pure_conductivity_W_per_m_K": 5.8, "conductivity_in_100_nm_grains_W_per_m_K": 4.1, "conductivity_by_axis_within_one_100_nm_grain_W_per_m_K": {"a": 2.3, "b": 6.5, "c": 3.5}, "frequency_below_which_heat_is_carried_in_100_nm_grains_cm-1": {"50%": 79, "90%": 335}, "percent_of_heat_by_the_lowest_three_branches_in_100_nm_grains": 54, "lattice_thermal_diffusivity_mm2_per_s": 3.2, "isochoric_heat_capacity_MJ_per_m3_K": 1.77, "heat_carriers": {"median_free_path_nm": 27, "median_speed_km_per_s": 2.5, "median_lifetime_ps": 11, "percent_of_heat_capacity_that_carries_half_the_heat": 2.0}, "heat_carriers_along_the_best_direction": {"median_speed_km_per_s": 1.9, "median_lifetime_ps": 8.0, "percent_of_heat_capacity_that_carries_half_the_heat": 2.7}, "heat_carriers_along_the_worst_direction": {"median_speed_km_per_s": 1.9, "median_lifetime_ps": 19, "percent_of_heat_capacity_that_carries_half_the_heat": 0.41}, "frequency_below_which_heat_is_carried_cm-1": {"50%": 58, "90%": 209}, "percent_of_heat_by_frequency_cm-1": {"0 to 50": 41, "50 to 100": 34, "100 to 150": 11, "150 to 200": 4, "200 to 250": 1, "250 to 300": 1, "300 to 350": 1, "350 to 400": 2, "over 400": 5}, "percent_of_heat_by_branch": {"1": 25, "2": 25, "3": 15, "4": 2, "5": 3, "6": 3, "7 to 30": 25}, "modes_that_carry_the_most_heat": [{"branch": 2, "at": "q = (0, 1/15, 1/7)", "equivalent_wavevectors": 4, "frequency_cm-1": 26, "speed_km_per_s": 3.1, "lifetime_ps": 110, "percent_of_heat": 2.9}, {"branch": 3, "at": "q = (1/9, 0, 0)", "equivalent_wavevectors": 2, "frequency_cm-1": 28, "speed_km_per_s": 4.7, "lifetime_ps": 62, "percent_of_heat": 2.0}, {"branch": 3, "at": "q = (0, 1/15, 0)", "equivalent_wavevectors": 2, "frequency_cm-1": 28, "speed_km_per_s": 4.9, "lifetime_ps": 58, "percent_of_heat": 1.9}, {"branch": 3, "at": "q = (0, 0, 1/7)", "equivalent_wavevectors": 2, "frequency_cm-1": 35, "speed_km_per_s": 5.4, "lifetime_ps": 36, "percent_of_heat": 1.7}, {"branch": 3, "at": "q = (1/9, 1/15, 0)", "equivalent_wavevectors": 4, "frequency_cm-1": 34, "speed_km_per_s": 4.2, "lifetime_ps": 32, "percent_of_heat": 1.4}, {"branch": 2, "at": "q = (1/9, 0, 1/7)", "equivalent_wavevectors": 2, "frequency_cm-1": 29, "speed_km_per_s": 2.9, "lifetime_ps": 130, "percent_of_heat": 1.2}, {"branch": 2, "at": "q = (0, 1/15, 0)", "equivalent_wavevectors": 2, "frequency_cm-1": 17, "speed_km_per_s": 3.1, "lifetime_ps": 86, "percent_of_heat": 1.1}, {"branch": 2, "at": "q = (1/9, 1/15, 0)", "equivalent_wavevectors": 4, "frequency_cm-1": 23, "speed_km_per_s": 2.8, "lifetime_ps": 49, "percent_of_heat": 1.0}], "heat_capacity_weighted_anharmonic_linewidth_percent_of_frequency": 1.7, "cubic_forces_at_classical_thermal_displacements_percent_of_harmonic": 14, "four_phonon_percent_of_heat_carrying_phonons_scattering": 8, "tunnelling_percent_of_conductivity": 3}, "structure": {"cell": {"a": 6.674, "b": 4.107, "c": 7.815, "beta": 108.38}, "sites": [["La", "2e", 0.1919, 0.25, 0.4282], ["Y", "2e", 0.1709, 0.25, 0.9204], ["O", "2e", 0.9855, 0.25, 0.6299], ["O", "2e", 0.9853, 0.25, 0.1117], ["Se", "2e", 0.549, 0.25, 0.2466]], "relaxed_in": "r²SCAN", "starting_structure": "a calculated one from the Alexandria database"}, "ground_state": {"method": "r²SCAN", "program": "dft", "energy_above_hull_meV_per_atom": 16, "magnetic_order": "none"}, "notes_on_the_results": {"notes": ["The conductivity would be 11% higher without four-phonon scattering, and 6% lower in the relaxation-time approximation.", "Our own correction for the longest sound waves, which phono3py's mesh samples poorly, gives 9% of the conductivity.", "The grains' walls are taken to scatter every phonon. The conductivity in grains includes 0.18 W/(m K) of tunnelling, which was calculated again with the walls' scattering added to the modes' widths. The values by axis within one grain include tunnelling.", "Tunnelling isn't calculated again for the mean values without four-phonon scattering and with one isotope of each element, but is held at 0.18 W/(m K).", "By the fitted force constants, the lowest optical mode at Γ is 66 cm⁻¹, moving the atoms mostly along b, with 75% of its kinetic energy on Se and 15% on Y; and the lowest mode of the waves that double the cell, at q = (1/2, 0, 0), is 28 cm⁻¹, moving the atoms mostly along b, with 44% of its kinetic energy on La, 31% on Y, 14% on Se and 11% on O. Under 40 cm⁻¹ the fit can be off by tens of cm⁻¹, and can hide a weak instability. A mode can be low because its atoms are heavy, so these shares needn't show which atom is held most loosely.", "A separate calculation of its harmonic spectrum, by frozen waves, found no imaginary mode at its own wavevectors."]}, "run_times": {"this_property": ["Drawing of randomly displaced supercells: 2 s on 4 vCPUs (AMD EPYC).", "r²SCAN single point, 126 runs: from 13 s (30 atoms, 4 k-points) to 38 s (40 atoms, 2×2×2 k-mesh) on 4 vCPUs (AMD EPYC), summing to 51 min.", "r²SCAN single point, 20 runs (50 atoms): from 10 s (6 k-points) to 16 s (2×2×2 k-mesh) on 16 vCPUs (AMD EPYC), summing to 4.4 min.", "r²SCAN DFPT permittivity and Born charges with their ground state (10 atoms, 50 k-points, further k-points of its own for the field's response): 30 s on 16 vCPUs (AMD EPYC).", "phono3py and FourPhonon, phonon Boltzmann transport with three-phonon scattering and randomly sampled four-phonon processes, after a fit of force constants to given forces (10 atoms, 945 three-phonon q-points): 5.8 min on 16 vCPUs (Intel Xeon).", "Together these used 6.2 vCPU-hours."]}}